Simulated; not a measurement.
{"formula": "Sc3Ni2Ga", "space_group": "P4/mmm", "property": "plasma frequency and Fermi velocity", "method": {"name": "r²SCAN", "program": "The DFT code and BoltzTraP2 26.3.1", "known_error": "In our tests on 28 metals, its plasma frequencies missed the measured ones by 13% in the median and were mostly too high, most of all in the magnets Fe and FeSn, at 1.7 and 2.6 times the measured."}, "notes": ["BoltzTraP2 interpolated the bands from 484 irreducible k-points. The sums over the Fermi surface are at 300 K, without spin–orbit coupling. The plasma frequency is Drude's, unscreened. All electrons are taken to have one mean free path λ, which isn't calculated. Correlations that make electrons heavier are left out."], "structure": {"cell": {"a": 3.193, "c": 9.792}, "sites": [["Sc", "1a", 0, 0, 0], ["Sc", "2g", 0, 0, 0.3154], ["Ni", "2h", 0.5, 0.5, 0.163], ["Ga", "1d", 0.5, 0.5, 0.5]], "relaxed_in": "r²SCAN", "starting_structure": "a calculated one from the Alexandria database"}, "values": {"plasma_frequency_eV": 4.98, "rms_fermi_velocity_1e5_m_per_s": 5.12, "resistivity_times_mean_free_path_1e-16_ohm_m2": 10.5, "lowest_plasma_frequency_eV": 4.09, "highest_plasma_frequency_eV": 5.37, "resistivity_times_mean_free_path_along_best_axis_1e-16_ohm_m2": 9.27, "resistivity_times_mean_free_path_along_worst_axis_1e-16_ohm_m2": 14.4}, "ground_state": {"method": "r²SCAN", "program": "dft", "energy_above_hull_meV_per_atom": 23, "magnetic_order": "none"}, "notes_on_the_results": {"notes": ["The plasma frequency is 5.37 eV in the ab plane and 4.09 along c, with a root mean square of 4.98. On their own k-mesh, these sums have 0.60 states per eV and atom at the Fermi level.", "The resistivity times λ is 9.27 × 10⁻¹⁶ Ω m² in the ab plane and 14.4 along c, with a harmonic mean of 10.5."]}, "run_times": {"this_property": ["r²SCAN single point with band energies, 4 runs (6 atoms, 432 k-points): from 11 s (bands at 84 k-points) to 24 s (bands at 320 k-points) on 4 vCPUs (AMD EPYC), summing to 71 s.", "r²SCAN single point with band energies (6 atoms, 432 k-points, bands at 484 k-points): 9 s on 16 vCPUs (AMD EPYC).", "BoltzTraP2, band interpolation and Boltzmann transport, 3 runs (6 atoms, 5 bands): from 5 s (84 irreducible k-points) to 7 s (484 irreducible k-points) on 4 vCPUs (AMD EPYC), summing to 18 s.", "Together these used 8.3 vCPU-minutes."]}}